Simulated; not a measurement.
{"material": "amorphous SiO₂/largely crystalline HfO₂ with an oxide layer of 75% Ti and 25% W", "family": "dipole layers between amorphous silica and largely crystalline hafnia", "design": {"dopant": "W", "codopant": "Ti", "share": 75}, "added_cations_1e14_per_cm2": {"Ti": 5.44, "W": 1.81}, "method": "Learned potentials made this structure. NEP89 quenched the two films, and PET-MAD relaxed them, and then, with every mass set to 25 u, melted the middle of the stack at 5000 K, held it at 3200 K for 4.5 ps, cooled it to 1400 K in 9 ps and then to 100 K, and relaxed it. r²SCAN at 500 eV (PAW, Γ point, dipole correction) then relaxed it for up to 12 steps, towards 0.12 eV/Å. Atoms tagged 0 stayed where the potentials put them, and those tagged 2 moved as one body. The undoped stacks' and crystalline oxides' values were calculated beforehand in the DFT code, with the same PAW files. A threshold shift is the vacuum step of a blank, which is the same stack with a layer of HfO₂, less this stack's.", "check_against_measurements": "This method missed its check: for six elements, differences between mean shifts were 0.32 V off, where 0.25 was allowed and predicting no change gives 0.44. That supports a large change's direction, and not its size. The other quantities are unchecked. Measured with Ti alone, in other stacks: about +0.25 V for 1 nm of its oxide (Maeng et al., Applied Physics Letters 96, 082905, 2010). No measured shift was compared for W.", "limits": "There is no silicon channel, gate metal or fixed charge, and the layer was put at the interface by hand. The potentials have no explicit long-range electrostatics. PET-MAD's energies favour large dipoles more than r²SCAN's do, so it probably exaggerates differences between layers. The slab's free faces can set its gap. The melt's height is fixed by an assumed volume for each oxide, which the added thickness mostly repeats.", "note": "This is one small glass. Its step scatters from glass to glass by 0.6 to 1.2 V, depending on the layer, so only the mean of many is a prediction. A state's shares are as the DFT code divides it among the atoms, and another division would give other shares.", "zero_of_the_shifts": "The blank only adds HfO₂ to HfO₂, which should shift nothing, yet its vacuum step lies 0.26 ± 0.05 V from that of the stack with no layer, for an unknown cause. So the zero of these shifts is unsure by about that much, and those from the blank were mostly more negative than the measured ones. This layer's mean shift is negative from the blank and positive from the stack with no layer, so the calculation doesn't show which way it moves a threshold.", "threshold_shift_of_all_cells_V": {"mean": -0.244, "standard_error": 0.078, "cells": 125, "mean_from_the_stack_with_no_layer": 0.011}, "r2SCAN": {"vacuum_step_hafnia_less_silica_eV": -2.276, "slab_gap_eV": 2.85, "highest_filled_state_shares": {"O": 0.96, "Si": 0.04, "Hf": 0.0, "W": 0.0, "Ti": 0.0}, "lowest_empty_state_shares": {"O": 0.23, "Si": 0.0, "Hf": 0.03, "W": 0.03, "Ti": 0.71}, "threshold_shift_V": 0.894, "largest_force_left_eV_per_angstrom": 0.106, "dopants": {"Ti": {"effective_coordination_number": 4.21, "oxygen_bond_angstrom": 1.875, "share_of_its_oxygens_on_Si": 0.38, "share_of_its_oxygens_on_Hf": 0.54}, "W": {"effective_coordination_number": 4.9, "oxygen_bond_angstrom": 1.858, "share_of_its_oxygens_on_Si": 0.27, "share_of_its_oxygens_on_Hf": 0.64}}, "Si_O_Si_bridges": 40, "oxygens_on_one_Si": 16, "O_O_bonds": 0}, "structure_from_the_learned_potentials": {"cell_angstrom": [10.5, 10.5, 29.0], "elements": "O O O O O O O O Si O Si O O O Si O Si O O Si O Si O O Si Si Si O O O Si O O O Si O Si O O O Si O O O O O O O O Si Si Si Si O Si O O O O Si O O Si O Si O Si O O O Si Si Hf O O Hf Hf O O O O Hf O O O O O Hf O Hf O O O O Hf O O Hf O Hf O Hf O O O O O O Hf O O O O Hf Hf Hf O Hf O O Hf O O O Hf O Hf O O O Hf Hf O O Hf O Hf O O O Hf O Hf O O O O O O O W Ti Ti O O O O O O O O O Ti W O Ti O Ti Ti O", "tags": "00101010110110110010100000011110010101010110100010100010111100111010101121212222121221211112112121121212221122221211212211212212212211211112121111111111111111111111111111", "positions_angstrom": [[5.346, 7.885, 5.323], [6.791, 5.822, 5.724], [9.2, 1.701, 13.956], [0.037, 2.566, 6.539], [5.738, 5.294, 11.774], [3.437, 4.273, 7.958], [8.934, 5.621, 12.254], [1.665, 0.792, 5.571], [3.908, 8.663, 11.27], [6.185, 0.523, 10.037], [1.586, 2.216, 6.333], [7.412, 5.223, 9.827], [0.227, 1.205, 10.724], [2.336, 8.826, 7.069], [7.263, 10.172, 9.167], [1.912, 3.201, 10.006], [7.77, 0.373, 6.171], [4.191, 5.452, 5.699], [6.192, 3.171, 10.037], [1.474, 7.513, 7.546], [4.857, 2.023, 11.865], [8.383, 5.905, 5.993], [7.542, 0.557, 7.767], [5.347, 9.317, 7.519], [9.937, 8.491, 5.783], [5.214, 8.133, 8.634], [2.143, 9.734, 5.708], [0.248, 3.678, 11.874], [5.191, 7.952, 11.937], [4.057, 8.368, 9.67], [9.971, 10.266, 10.884], [5.153, 6.782, 7.718], [8.458, 3.424, 7.858], [2.142, 1.849, 12.389], [2.932, 2.97, 8.773], [3.706, 10.215, 11.593], [5.375, 6.476, 6.121], [4.398, 6.27, 13.761], [8.534, 5.994, 7.618], [2.545, 7.878, 11.61], [9.028, 3.075, 6.36], [8.952, 8.317, 14.525], [9.825, 4.777, 9.707], [8.937, 9.77, 5.872], [0.628, 6.343, 11.322], [9.098, 7.178, 5.246], [3.725, 9.862, 5.267], [1.899, 6.135, 6.766], [8.703, 10.208, 9.901], [8.52, 4.809, 8.728], [5.585, 6.604, 12.732], [2.922, 4.879, 6.527], [5.168, 9.394, 5.891], [10.449, 7.977, 7.237], [0.742, 5.828, 15.794], [0.84, 8.941, 5.004], [6.716, 8.597, 9.256], [9.481, 10.079, 12.423], [6.938, 6.875, 13.551], [1.143, 2.454, 11.257], [6.382, 10.398, 5.458], [2.355, 1.893, 7.719], [1.28, 7.631, 10.638], [4.11, 2.022, 9.325], [7.115, 1.0, 16.585], [8.192, 1.866, 5.663], [5.334, 1.85, 10.32], [2.261, 3.598, 5.735], [1.649, 7.226, 9.111], [8.988, 4.465, 5.508], [10.15, 5.075, 11.285], [6.744, 4.324, 10.993], [3.872, 2.421, 23.571], [8.087, 10.364, 15.89], [2.583, 4.174, 23.941], [7.314, 4.569, 16.656], [1.206, 4.173, 22.471], [0.084, 9.424, 22.175], [7.864, 5.916, 21.981], [7.859, 9.418, 21.98], [9.079, 0.33, 19.958], [3.869, 9.421, 23.572], [2.683, 2.915, 17.559], [5.337, 5.922, 22.173], [5.023, 7.671, 23.992], [6.738, 3.454, 20.085], [2.61, 9.422, 21.989], [8.729, 8.248, 16.524], [3.72, 0.994, 19.587], [4.038, 6.404, 15.63], [3.832, 2.152, 14.688], [7.828, 7.67, 23.933], [6.419, 0.616, 20.421], [4.677, 8.824, 19.178], [1.206, 7.674, 22.473], [7.75, 4.455, 14.572], [2.578, 0.672, 23.943], [0.109, 9.439, 19.584], [1.45, 8.127, 20.352], [3.874, 5.921, 23.569], [1.873, 9.592, 18.364], [6.458, 4.173, 22.466], [7.306, 8.632, 17.971], [10.269, 7.674, 23.996], [5.025, 4.172, 23.994], [2.58, 7.674, 23.944], [3.006, 0.162, 16.348], [1.382, 4.314, 19.877], [9.117, 9.421, 23.564], [2.614, 5.925, 21.988], [0.087, 2.424, 22.175], [5.333, 9.424, 22.176], [5.375, 7.916, 16.32], [9.119, 2.422, 23.565], [1.377, 9.203, 16.464], [3.054, 9.535, 19.955], [5.02, 0.673, 23.996], [5.45, 2.12, 19.433], [7.827, 0.674, 23.929], [10.267, 0.672, 23.993], [2.142, 2.355, 19.63], [6.643, 7.598, 20.322], [7.83, 4.175, 23.942], [7.375, 2.476, 15.889], [6.45, 0.673, 22.464], [7.861, 2.43, 21.981], [7.513, 9.497, 19.811], [0.09, 5.924, 22.18], [10.272, 4.171, 23.995], [1.341, 0.55, 20.379], [1.204, 0.673, 22.471], [9.119, 5.92, 23.567], [0.432, 10.166, 14.992], [6.504, 1.462, 13.716], [6.453, 7.673, 22.463], [0.085, 2.43, 18.994], [5.606, 7.341, 18.291], [3.937, 6.144, 18.042], [0.416, 4.669, 16.958], [2.612, 2.419, 21.989], [8.279, 6.232, 19.961], [5.334, 2.424, 22.175], [8.513, 2.357, 19.748], [9.101, 8.139, 20.04], [9.893, 6.143, 18.738], [5.535, 0.508, 16.407], [10.33, 5.649, 14.506], [6.966, 5.771, 18.477], [8.196, 6.322, 16.169], [2.958, 8.205, 15.711], [7.723, 2.656, 13.809], [9.352, 10.165, 14.202], [3.988, 4.271, 17.925], [8.678, 3.663, 17.976], [7.288, 1.264, 18.215], [3.99, 3.637, 19.641], [5.321, 4.941, 16.375], [0.412, 8.992, 10.554], [10.043, 9.319, 17.621], [2.308, 5.5, 15.654], [9.224, 4.3, 20.285], [7.609, 3.419, 12.109], [3.738, 1.075, 12.872], [10.415, 4.395, 18.698], [5.199, 2.809, 17.544], [3.895, 1.777, 16.344], [4.371, 10.027, 14.048], [4.412, 9.516, 15.666], [8.593, 6.194, 13.964], [0.408, 7.342, 16.36]]}, "structure_after_r2SCAN": {"cell_angstrom": [10.5, 10.5, 29.0], "elements": "O O O O O O O O Si O Si O O O Si O Si O O Si O Si O O Si Si Si O O O Si O O O Si O Si O O O Si O O O O O O O O Si Si Si Si O Si O O O O Si O O Si O Si O Si O O O Si Si Hf O O Hf Hf O O O O Hf O O O O O Hf O Hf O O O O Hf O O Hf O Hf O Hf O O O O O O Hf O O O O Hf Hf Hf O Hf O O Hf O O O Hf O Hf O O O Hf Hf O O Hf O Hf O O O Hf O Hf O O O O O O O W Ti Ti O O O O O O O O O Ti W O Ti O Ti Ti O", "tags": "00101010110110110010100000011110010101010110100010100010111100111010101121212222121221211112112121121212221122221211212211212212212211211112121111111111111111111111111111", "positions_angstrom": [[5.346, 7.885, 5.323], [6.791, 5.822, 5.724], [9.13, 1.684, 13.954], [0.037, 2.566, 6.539], [5.688, 5.278, 11.723], [3.437, 4.273, 7.958], [8.905, 5.593, 12.239], [1.665, 0.792, 5.571], [3.885, 8.66, 11.245], [6.174, 0.515, 10.04], [1.586, 2.216, 6.333], [7.409, 5.22, 9.825], [0.216, 1.192, 10.721], [2.336, 8.826, 7.069], [7.252, 10.17, 9.16], [1.91, 3.19, 10.008], [7.77, 0.373, 6.171], [4.191, 5.452, 5.699], [6.196, 3.16, 10.004], [1.474, 7.513, 7.546], [4.832, 2.039, 11.841], [8.383, 5.905, 5.993], [7.542, 0.557, 7.767], [5.347, 9.317, 7.519], [9.937, 8.491, 5.783], [5.214, 8.133, 8.634], [2.143, 9.734, 5.708], [0.229, 3.662, 11.867], [5.161, 7.943, 11.918], [4.042, 8.371, 9.652], [9.955, 10.258, 10.875], [5.153, 6.782, 7.718], [8.458, 3.424, 7.858], [2.126, 1.84, 12.375], [2.932, 2.97, 8.773], [3.701, 10.217, 11.572], [5.375, 6.476, 6.121], [4.345, 6.239, 13.712], [8.534, 5.994, 7.618], [2.52, 7.892, 11.603], [9.028, 3.075, 6.36], [8.868, 8.298, 14.511], [9.823, 4.774, 9.707], [8.937, 9.77, 5.872], [0.614, 6.336, 11.333], [9.098, 7.178, 5.246], [3.725, 9.862, 5.267], [1.899, 6.135, 6.766], [8.686, 10.21, 9.904], [8.52, 4.809, 8.728], [5.536, 6.579, 12.688], [2.922, 4.879, 6.527], [5.168, 9.394, 5.891], [10.449, 7.977, 7.237], [0.679, 5.796, 15.774], [0.84, 8.941, 5.004], [6.708, 8.594, 9.263], [9.461, 10.065, 12.417], [6.884, 6.846, 13.516], [1.127, 2.446, 11.242], [6.382, 10.398, 5.458], [2.355, 1.893, 7.719], [1.258, 7.622, 10.632], [4.107, 2.015, 9.311], [7.023, 0.982, 16.564], [8.192, 1.866, 5.663], [5.33, 1.849, 10.3], [2.261, 3.598, 5.735], [1.638, 7.22, 9.113], [8.988, 4.465, 5.508], [10.14, 5.065, 11.284], [6.726, 4.312, 10.97], [3.77, 2.389, 23.55], [7.998, 10.348, 15.886], [2.481, 4.142, 23.92], [7.214, 4.555, 16.628], [1.105, 4.141, 22.45], [-0.018, 9.391, 22.153], [7.762, 5.884, 21.959], [7.757, 9.386, 21.959], [8.976, 0.294, 19.922], [3.767, 9.389, 23.55], [2.578, 2.885, 17.544], [5.236, 5.89, 22.152], [4.921, 7.639, 23.971], [6.633, 3.423, 20.066], [2.508, 9.389, 21.967], [8.642, 8.216, 16.508], [3.624, 0.965, 19.55], [3.964, 6.385, 15.571], [3.769, 2.136, 14.678], [7.726, 7.638, 23.911], [6.315, 0.58, 20.398], [4.583, 8.797, 19.146], [1.104, 7.642, 22.452], [7.658, 4.44, 14.557], [2.476, 0.639, 23.922], [0.014, 9.395, 19.555], [1.35, 8.097, 20.339], [3.772, 5.889, 23.548], [1.795, 9.542, 18.346], [6.356, 4.14, 22.445], [7.22, 8.591, 17.96], [10.167, 7.642, 23.975], [4.923, 4.14, 23.972], [2.478, 7.642, 23.923], [2.919, 0.132, 16.327], [1.274, 4.273, 19.873], [9.015, 9.389, 23.543], [2.512, 5.893, 21.966], [-0.015, 2.391, 22.154], [5.231, 9.391, 22.155], [5.289, 7.894, 16.296], [9.017, 2.39, 23.543], [1.305, 9.169, 16.44], [2.961, 9.503, 19.931], [4.918, 0.64, 23.974], [5.359, 2.087, 19.397], [7.725, 0.642, 23.908], [10.165, 0.64, 23.972], [2.042, 2.317, 19.598], [6.535, 7.56, 20.302], [7.728, 4.142, 23.92], [7.287, 2.458, 15.866], [6.348, 0.641, 22.442], [7.759, 2.398, 21.96], [7.41, 9.46, 19.795], [-0.012, 5.892, 22.159], [10.17, 4.138, 23.974], [1.248, 0.511, 20.357], [1.102, 0.641, 22.45], [9.017, 5.888, 23.546], [0.359, 10.144, 14.984], [6.424, 1.449, 13.702], [6.351, 7.641, 22.442], [-0.012, 2.392, 18.971], [5.513, 7.314, 18.262], [3.845, 6.116, 18.007], [0.385, 4.653, 16.961], [2.51, 2.387, 21.968], [8.177, 6.198, 19.94], [5.233, 2.391, 22.154], [8.427, 2.324, 19.729], [8.998, 8.104, 20.027], [9.785, 6.112, 18.709], [5.444, 0.494, 16.4], [10.241, 5.585, 14.51], [6.868, 5.74, 18.456], [8.099, 6.298, 16.145], [2.88, 8.181, 15.658], [7.653, 2.634, 13.805], [9.286, 10.137, 14.186], [3.887, 4.25, 17.911], [8.601, 3.646, 17.945], [7.182, 1.266, 18.193], [3.887, 3.606, 19.622], [5.237, 4.937, 16.344], [0.386, 8.979, 10.553], [9.959, 9.277, 17.598], [2.241, 5.477, 15.598], [9.126, 4.271, 20.271], [7.555, 3.404, 12.107], [3.719, 1.069, 12.833], [10.315, 4.364, 18.672], [5.102, 2.807, 17.512], [3.799, 1.753, 16.326], [4.331, 10.017, 14.026], [4.33, 9.492, 15.636], [8.526, 6.16, 13.942], [0.342, 7.306, 16.337]]}, "run_times": ["melt and quench of 2 cells with the learned potential PET-MAD, 64 runs (170 atoms): 3,708 to 6,446 s each on 4 vCPUs (AMD EPYC).", "r²SCAN relaxation, 128 runs (170 atoms): 111 to 1,023 s each on 16 vCPUs (AMD EPYC, Intel Xeon).", "HSE06 single point, 4 runs (170 atoms): 633 to 946 s each on 16 vCPUs (AMD EPYC, Intel Xeon)."]}